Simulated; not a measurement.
{"formula": "TiGe2O6", "space_group": "C2/c", "property": "surface energy and band edges", "of": {"face": "(1 0 0)", "terminations": ["2 O, with Ge at 0.63 Å beneath it as cut", "O, with Ti at 1.01 Å beneath it as cut"]}, "method": {"name": "r²SCAN on a slab, with HSE06 for the band edges that are marked so", "program": "dft", "known_error": "In our tests on ten faces, ionisation energies were on average 0.4 eV off in HSE06 and 0.8 in r²SCAN, and up to 1.1 and 1.7 too low (MgO), and seven faces' affinities 0.3 and 0.4 eV off on average, and up to 0.9 and 1.2; the surface energy is untested."}, "notes": ["The band edges are the crystal's own, and leave out the face's states in the gap, which either side may hold.", "The cut breaks 4.1 Ge–O (1.77 Å) and 4.1 Ti–O (1.82 Å) bonds per nm², for the two new faces together.", "The slab's two sides differ, so its energy and stress are their means, and any pair of numbers is in the order of the terminations.", "The slab is bare and stoichiometric. A learned potential (PET-OMat) chose its cut and starting positions, from which r²SCAN relaxed it, with its middle held. A reconstruction may have been missed.", "The remaining notes are on the crystal's structure and ground state.", "In a wide-gap oxide of Ti, V, Nb, Ta, Mo or W, the gap in r²SCAN is typically 0 to 15% below the measured edge of absorption, by our tests."], "caution": "Some of these results are doubtful; see the notes after them.", "values": {"mean_surface_energy_J_per_m2": 0.6, "ionisation_energy_eV": [8.34, 8.47], "electron_affinity_eV": [4.53, 4.66], "ionisation_energy_hse06_eV": [9.22, 9.33], "electron_affinity_hse06_eV": [4.1, 4.2], "filled_surface_states_above_valence_top_eV": 0.3, "mean_tensile_surface_stress_averaged_over_directions_N_per_m": 1.7, "outer_atoms_move_out_from_slab_middle_A": [{"O": {"least": 0.04, "greatest": 0.16}}, {"O": -0.08}]}, "structure": {"cell": {"a": 9.968, "b": 8.891, "c": 5.554, "beta": 109.84}, "sites": [["Ti", "4e", 0, 0.1019, 0.25], ["Ge", "8f", 0.2049, 0.4139, 0.2571], ["O", "8f", 0.1076, 0.0681, 0.6252], ["O", "8f", 0.1345, 0.4768, 0.9442], ["O", "8f", 0.1418, 0.23, 0.2447]], "relaxed_in": "r²SCAN", "starting_structure": "a calculated one from the Materials Project", "slab": {"atoms": 90, "thickness_A": 23.4, "surface_cell": {"a": 5.55, "b": 8.89, "gamma": 90.0}}}, "ground_state": {"method": "r²SCAN", "program": "dft", "energy_above_hull_meV_per_atom": 51, "magnetic_order": "none"}, "notes_on_the_results": {"notes": ["Relaxing forms new Ge–O bonds of 1.76 Å in place of severed ones.", "It moves O atoms by up to 1.3 Å, so the values are of a face that has rearranged, and may no longer end as it was cut.", "The surface energy isn't converged with thickness: a thinner slab gives 0.66 J/m².", "Another cut of this face gives 0.71 J/m².", "The remaining notes are on the crystal's structure and ground state.", "The crystal's relaxation began in space group P2_1/c with 36 atoms in the primitive cell, and ended within 0.03 Å of the higher symmetry of space group C2/c."]}, "run_times": {"this_property": ["The learned potential PET-OMat, first guess at the structure, which DFT may not use (18 atoms): 11 s on 4 vCPUs (AMD EPYC).", "The learned potential PET-OMat, screening and relaxations of candidate slabs, 4 runs: from 2.6 min (at most 128 atoms, 1 face) to 14 min (at most 128 atoms, 13 faces) on 16 vCPUs, summing to 29 min.", "r²SCAN relaxation in a fixed cell, 8 runs (cell with vacuum): from 12 s (36 atoms, 9 k-points, 6 steps) to 84 s (54 atoms, 9 k-points, 8 steps) on 16 vCPUs, summing to 6.7 min.", "r²SCAN single point, 12 runs (cell with vacuum): from 14 s (54 atoms, 4 k-points) to 78 s (90 atoms, 12 k-points) on 16 vCPUs, summing to 6.3 min.", "r²SCAN single point, 4 runs: from 16 s (18 atoms, 54 k-points) to 34 s (36 atoms, 6 k-points, cell with vacuum) on 4 vCPUs (Intel Xeon), summing to 85 s.", "r²SCAN single point with band energies, 4 runs (cell with vacuum): from 53 s (54 atoms, 12 k-points, bands at 29 k-points) to 2.1 min (90 atoms, 12 k-points, bands at 22 k-points) on 16 vCPUs (Intel Xeon), summing to 6.0 min.", "r²SCAN single point with band energies, 2 runs (18 atoms, bands at 1 k-point): 16 s (30 k-points) and 17 s (36 k-points) on 4 vCPUs (Intel Xeon).", "HSE06 single point with band energies (18 atoms, 30 k-points, bands at 3 k-points): 34 s on 16 vCPUs (Intel Xeon).", "HSE06 single point, 4 runs (cell with vacuum): from 31 s (36 atoms, 6 k-points) to 2.4 min (54 atoms, 6 k-points) on 16 vCPUs, summing to 5.3 min.", "Together these used 14 vCPU-hours.", "These runs were for 4 cuts of its faces together."]}}